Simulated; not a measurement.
{"series": "On α-AlF₃(01-12) with one added AlF₃ unit, a reagent hands one Cl to one Al atom that has 1 already, and leaves with one of the surface's halogen atoms", "what_changes": "the reagent", "about": "These values are gathered from the members' own records, and the series may have further members that aren't given here. A pair of members is compared in the methods that have both. The methods disagree on it if two put it in opposite orders, each by more than any stated margin, and it's otherwise too close to tell if one is within that margin. Signs are counted likewise. A percentage is null where the mean size is within the margin. Agreement between methods doesn't show that they're right.", "quantities": [{"quantity": "the barrier from the lowest earlier minimum on the surface to the saddle, in eV", "methods_and_checks": ["A model of a step in thermal atomic layer etching. Materials and reagents are varied systematically, so this pair needn't be a known or workable etch. A star marks what is bound to the surface. Each gas is the one written molecule, though some would condense or form dimers, as those of Al and Ga do strongly. Plane-wave PAW DFT on slabs in the DFT code, with no zero-point terms. A learned potential proposed the structures, r²SCAN+rVV10 converged them, and any other method is a single point on those. This sort missed our check against the temperatures at which chlorosilanes begin to exchange Cl for F on fluoride powders, which tests only an order. Over 14 cases, the path's highest point over the free reagent in r²SCAN+rVV10 put 16 of 22 like pairs (73%) in the measured order, where the mark was 75% and chance gives 50%. No other reagent or sort of surface was tested. Si(CH₃)₄, which doesn't react, lay above SiCl₄ on 5 of the 5 fluorides that have both values, where the mark was 5 of 6. No single step's measured barrier was found. RPBE has no dispersion term, so can put a state that dispersion binds, as it does a large adsorbed molecule, far too high. The methods' agreement is therefore also counted without it. A search with twice the effort and another seed led DFT to a highest saddle or a product over 0.1 eV lower in 8 of 28 repeated cases (by up to 1.19 eV), and to another sort of outcome in 3. On bare oxides alone, it found a lower one in 4 of 7. "], "members": [{"member": "AlCl(CH₃)₂", "note": "F* + AlCl(CH₃)₂ → Cl* + AlF(CH₃)₂. Al goes to a bridging F of the same Al atom. No path was converged up to one of its minima, so a higher saddle may lie there. In r²SCAN+rVV10 another proposed path, which wasn't followed, has a saddle 2.0 eV lower. Only a part of the step has a saddle."}, {"member": "BCl₃", "note": "F* + BCl₃ → Cl* + BFCl₂. B goes to a bridging F of the same Al atom. No path was converged up to one of its minima, so a higher saddle may lie there. Its own record lists a doubt. It counts from the gas bound at another site. Its saddle is very loose, or another motion's.", "r²SCAN+rVV10": 1.38, "HSE06-D3(BJ)": 1.45, "rev-vdW-DF2": 1.26, "RPBE": 1.22, "ωB97M-V": 1.33}, {"member": "SiCl₄", "note": "No reliable value was found."}, {"member": "TiCl₄", "note": "F* + TiCl₄ → Cl* + TiFCl₃. Ti goes to a bridging F of the same Al atom. In r²SCAN+rVV10 this path's own products lie 0.1 eV above the saddle. No path was converged up to one of its minima, so a higher saddle may lie there. In r²SCAN+rVV10 another proposed path, which the kept run didn't follow, has a saddle 0.5 eV lower. Its own record lists a doubt. It counts from the gas bound at another site.", "r²SCAN+rVV10": 1.88, "HSE06-D3(BJ)": 1.69, "rev-vdW-DF2": 1.48, "RPBE": 1.18, "ωB97M-V": 1.75}], "agreement": {"margin": 0.03, "all methods but RPBE": {"on_each_member's_sign": {"agree": 2, "disagree": 0}, "on_each_pair's_order": {"agree": 1, "disagree": 0}}, "all methods": {"on_each_member's_sign": {"agree": 2, "disagree": 0}, "on_each_pair's_order": {"agree": 0, "disagree": 1}}, "HSE06-D3(BJ) against r²SCAN+rVV10": {"on_each_member's_sign": {"agree": 2, "disagree": 0}, "on_each_pair's_order": {"agree": 1, "disagree": 0}, "mean_difference": -0.06, "mean_absolute_difference_as_percent_of_the_mean_size": 8.0, "mean_absolute_difference_in_changes_between_members_as_percent_of_their_mean_size": 52.0}, "rev-vdW-DF2 against r²SCAN+rVV10": {"on_each_member's_sign": {"agree": 2, "disagree": 0}, "on_each_pair's_order": {"agree": 1, "disagree": 0}, "mean_difference": -0.26, "mean_absolute_difference_as_percent_of_the_mean_size": 16.0, "mean_absolute_difference_in_changes_between_members_as_percent_of_their_mean_size": 56.0}, "ωB97M-V against r²SCAN+rVV10": {"on_each_member's_sign": {"agree": 2, "disagree": 0}, "on_each_pair's_order": {"agree": 1, "disagree": 0}, "mean_difference": -0.09, "mean_absolute_difference_as_percent_of_the_mean_size": 5.5, "mean_absolute_difference_in_changes_between_members_as_percent_of_their_mean_size": 16.0}, "RPBE against r²SCAN+rVV10": {"on_each_member's_sign": {"agree": 2, "disagree": 0}, "on_each_pair's_order": {"agree": 0, "disagree": 1}, "mean_difference": -0.43, "mean_absolute_difference_as_percent_of_the_mean_size": 26.4, "mean_absolute_difference_in_changes_between_members_as_percent_of_their_mean_size": 108.0}}}, {"quantity": "the largest rise on the whole way from the reactants to the products, any desorption included, in eV", "methods_and_checks": ["A model of a step in thermal atomic layer etching. Materials and reagents are varied systematically, so this pair needn't be a known or workable etch. A star marks what is bound to the surface. Each gas is the one written molecule, though some would condense or form dimers, as those of Al and Ga do strongly. Plane-wave PAW DFT on slabs in the DFT code, with no zero-point terms. A learned potential proposed the structures, r²SCAN+rVV10 converged them, and any other method is a single point on those. This sort missed our check against the temperatures at which chlorosilanes begin to exchange Cl for F on fluoride powders, which tests only an order. Over 14 cases, the path's highest point over the free reagent in r²SCAN+rVV10 put 16 of 22 like pairs (73%) in the measured order, where the mark was 75% and chance gives 50%. No other reagent or sort of surface was tested. Si(CH₃)₄, which doesn't react, lay above SiCl₄ on 5 of the 5 fluorides that have both values, where the mark was 5 of 6. No single step's measured barrier was found. RPBE has no dispersion term, so can put a state that dispersion binds, as it does a large adsorbed molecule, far too high. The methods' agreement is therefore also counted without it. A search with twice the effort and another seed led DFT to a highest saddle or a product over 0.1 eV lower in 8 of 28 repeated cases (by up to 1.19 eV), and to another sort of outcome in 3. On bare oxides alone, it found a lower one in 4 of 7. "], "members": [{"member": "AlCl(CH₃)₂", "note": "F* + AlCl(CH₃)₂ → Cl* + AlF(CH₃)₂. Al goes to a bridging F of the same Al atom. No path was converged up to one of its minima, so a higher saddle may lie there. In r²SCAN+rVV10 another proposed path, which wasn't followed, has a saddle 2.0 eV lower. Only a part of the step has a saddle, so this path may rise further. Its own record lists a doubt.", "r²SCAN+rVV10": 2.82, "HSE06-D3(BJ)": 2.68, "rev-vdW-DF2": 2.49, "RPBE": 2.3, "ωB97M-V": 2.73}, {"member": "BCl₃", "note": "F* + BCl₃ → Cl* + BFCl₂. B goes to a bridging F of the same Al atom. No path was converged up to one of its minima, so a higher saddle may lie there. Its own record lists a doubt. It counts from the gas bound at another site. Its saddle is very loose, or another motion's.", "r²SCAN+rVV10": 1.38, "HSE06-D3(BJ)": 1.45, "rev-vdW-DF2": 1.26, "RPBE": 1.38, "ωB97M-V": 1.33}, {"member": "SiCl₄", "note": "No reliable value was found."}, {"member": "TiCl₄", "note": "F* + TiCl₄ → Cl* + TiFCl₃. Ti goes to a bridging F of the same Al atom. In r²SCAN+rVV10 this path's own products lie 0.1 eV above the saddle. No path was converged up to one of its minima, so a higher saddle may lie there. In r²SCAN+rVV10 another proposed path, which the kept run didn't follow, has a saddle 0.5 eV lower. Its own record lists a doubt. It counts from the gas bound at another site.", "r²SCAN+rVV10": 2.01, "HSE06-D3(BJ)": 1.85, "rev-vdW-DF2": 1.56, "RPBE": 1.22, "ωB97M-V": 1.88}], "agreement": {"margin": 0.03, "all methods but RPBE": {"on_each_member's_sign": {"agree": 3, "disagree": 0}, "on_each_pair's_order": {"agree": 3, "disagree": 0}}, "all methods": {"on_each_member's_sign": {"agree": 3, "disagree": 0}, "on_each_pair's_order": {"agree": 2, "disagree": 1}}, "HSE06-D3(BJ) against r²SCAN+rVV10": {"on_each_member's_sign": {"agree": 3, "disagree": 0}, "on_each_pair's_order": {"agree": 3, "disagree": 0}, "mean_difference": -0.0767, "mean_absolute_difference_as_percent_of_the_mean_size": 6.0, "mean_absolute_difference_in_changes_between_members_as_percent_of_their_mean_size": 16.0}, "rev-vdW-DF2 against r²SCAN+rVV10": {"on_each_member's_sign": {"agree": 3, "disagree": 0}, "on_each_pair's_order": {"agree": 3, "disagree": 0}, "mean_difference": -0.3, "mean_absolute_difference_as_percent_of_the_mean_size": 14.5, "mean_absolute_difference_in_changes_between_members_as_percent_of_their_mean_size": 22.9}, "ωB97M-V against r²SCAN+rVV10": {"on_each_member's_sign": {"agree": 3, "disagree": 0}, "on_each_pair's_order": {"agree": 3, "disagree": 0}, "mean_difference": -0.09, "mean_absolute_difference_as_percent_of_the_mean_size": 4.3, "mean_absolute_difference_in_changes_between_members_as_percent_of_their_mean_size": 5.6}, "RPBE against r²SCAN+rVV10": {"on_each_member's_sign": {"agree": 3, "disagree": 0}, "on_each_pair's_order": {"agree": 2, "disagree": 1}, "mean_difference": -0.437, "mean_absolute_difference_as_percent_of_the_mean_size": 21.1, "mean_absolute_difference_in_changes_between_members_as_percent_of_their_mean_size": 54.9}}}, {"quantity": "the saddle's energy from the gas, in eV", "methods_and_checks": ["A model of a step in thermal atomic layer etching. Materials and reagents are varied systematically, so this pair needn't be a known or workable etch. A star marks what is bound to the surface. Each gas is the one written molecule, though some would condense or form dimers, as those of Al and Ga do strongly. Plane-wave PAW DFT on slabs in the DFT code, with no zero-point terms. A learned potential proposed the structures, r²SCAN+rVV10 converged them, and any other method is a single point on those. This sort missed our check against the temperatures at which chlorosilanes begin to exchange Cl for F on fluoride powders, which tests only an order. Over 14 cases, the path's highest point over the free reagent in r²SCAN+rVV10 put 16 of 22 like pairs (73%) in the measured order, where the mark was 75% and chance gives 50%. No other reagent or sort of surface was tested. Si(CH₃)₄, which doesn't react, lay above SiCl₄ on 5 of the 5 fluorides that have both values, where the mark was 5 of 6. No single step's measured barrier was found. RPBE has no dispersion term, so can put a state that dispersion binds, as it does a large adsorbed molecule, far too high. The methods' agreement is therefore also counted without it. A search with twice the effort and another seed led DFT to a highest saddle or a product over 0.1 eV lower in 8 of 28 repeated cases (by up to 1.19 eV), and to another sort of outcome in 3. On bare oxides alone, it found a lower one in 4 of 7. "], "members": [{"member": "AlCl(CH₃)₂", "note": "F* + AlCl(CH₃)₂ → Cl* + AlF(CH₃)₂. Al goes to a bridging F of the same Al atom. No path was converged up to one of its minima, so a higher saddle may lie there. In r²SCAN+rVV10 another proposed path, which wasn't followed, has a saddle 2.0 eV lower. Only a part of the step has a saddle."}, {"member": "BCl₃", "note": "F* + BCl₃ → Cl* + BFCl₂. B goes to a bridging F of the same Al atom. No path was converged up to one of its minima, so a higher saddle may lie there. Its own record lists a doubt. Its saddle is very loose, or another motion's.", "r²SCAN+rVV10": 0.28, "HSE06-D3(BJ)": 0.42, "rev-vdW-DF2": 0.42, "RPBE": 1.38, "ωB97M-V": 0.22}, {"member": "SiCl₄", "note": "F* + SiCl₄ → Cl* + SiFCl₃. Si goes to a bridging F of the same Al atom. In r²SCAN+rVV10 another proposed path, which wasn't followed, has a saddle 0.2 eV lower. Its own record lists a doubt.", "r²SCAN+rVV10": 0.59, "HSE06-D3(BJ)": 0.65, "rev-vdW-DF2": 0.69, "RPBE": 1.73, "ωB97M-V": 0.51}, {"member": "TiCl₄", "note": "F* + TiCl₄ → Cl* + TiFCl₃. Ti goes to a bridging F of the same Al atom. In r²SCAN+rVV10 this path's own products lie 0.1 eV above the saddle. No path was converged up to one of its minima, so a higher saddle may lie there. In r²SCAN+rVV10 another proposed path, which the kept run didn't follow, has a saddle 0.5 eV lower. Its own record lists a doubt.", "r²SCAN+rVV10": 0.22, "HSE06-D3(BJ)": 0.14, "rev-vdW-DF2": 0.22, "RPBE": 1.22, "ωB97M-V": 0.15}], "agreement": {"margin": 0.03, "all methods but RPBE": {"on_each_member's_sign": {"agree": 3, "disagree": 0}, "on_each_pair's_order": {"agree": 3, "disagree": 0}}, "all methods": {"on_each_member's_sign": {"agree": 3, "disagree": 0}, "on_each_pair's_order": {"agree": 3, "disagree": 0}}, "HSE06-D3(BJ) against r²SCAN+rVV10": {"on_each_member's_sign": {"agree": 3, "disagree": 0}, "on_each_pair's_order": {"agree": 3, "disagree": 0}, "mean_difference": 0.04, "mean_absolute_difference_as_percent_of_the_mean_size": 25.7, "mean_absolute_difference_in_changes_between_members_as_percent_of_their_mean_size": 59.5}, "rev-vdW-DF2 against r²SCAN+rVV10": {"on_each_member's_sign": {"agree": 3, "disagree": 0}, "on_each_pair's_order": {"agree": 3, "disagree": 0}, "mean_difference": 0.08, "mean_absolute_difference_as_percent_of_the_mean_size": 22.0, "mean_absolute_difference_in_changes_between_members_as_percent_of_their_mean_size": 37.8}, "ωB97M-V against r²SCAN+rVV10": {"on_each_member's_sign": {"agree": 3, "disagree": 0}, "on_each_pair's_order": {"agree": 3, "disagree": 0}, "mean_difference": -0.07, "mean_absolute_difference_as_percent_of_the_mean_size": 19.3, "mean_absolute_difference_in_changes_between_members_as_percent_of_their_mean_size": 5.4}, "RPBE against r²SCAN+rVV10": {"on_each_member's_sign": {"agree": 3, "disagree": 0}, "on_each_pair's_order": {"agree": 3, "disagree": 0}, "mean_difference": 1.08, "mean_absolute_difference_as_percent_of_the_mean_size": 297.2, "mean_absolute_difference_in_changes_between_members_as_percent_of_their_mean_size": 37.8}}}, {"quantity": "the adsorption energy, in eV", "methods_and_checks": ["A model of a step in thermal atomic layer etching. Materials and reagents are varied systematically, so this pair needn't be a known or workable etch. A star marks what is bound to the surface. Each gas is the one written molecule, though some would condense or form dimers, as those of Al and Ga do strongly. Plane-wave PAW DFT on slabs in the DFT code, with no zero-point terms. A learned potential proposed the structures, r²SCAN+rVV10 converged them, and any other method is a single point on those. This sort missed our check against the temperatures at which chlorosilanes begin to exchange Cl for F on fluoride powders, which tests only an order. Over 14 cases, the path's highest point over the free reagent in r²SCAN+rVV10 put 16 of 22 like pairs (73%) in the measured order, where the mark was 75% and chance gives 50%. No other reagent or sort of surface was tested. Si(CH₃)₄, which doesn't react, lay above SiCl₄ on 5 of the 5 fluorides that have both values, where the mark was 5 of 6. No single step's measured barrier was found. RPBE has no dispersion term, so can put a state that dispersion binds, as it does a large adsorbed molecule, far too high. The methods' agreement is therefore also counted without it. A search with twice the effort and another seed led DFT to a highest saddle or a product over 0.1 eV lower in 8 of 28 repeated cases (by up to 1.19 eV), and to another sort of outcome in 3. On bare oxides alone, it found a lower one in 4 of 7. "], "members": [{"member": "AlCl(CH₃)₂", "note": "F* + AlCl(CH₃)₂ → Cl* + AlF(CH₃)₂. The gas is bound as an adduct, by its Al to the surface's F. Its own record lists a doubt.", "r²SCAN+rVV10": -2.21, "HSE06-D3(BJ)": -2.15, "rev-vdW-DF2": -1.91, "RPBE": -0.97, "ωB97M-V": -2.16}, {"member": "BCl₃", "note": "F* + BCl₃ → Cl* + BFCl₂. The gas is bound as an adduct, by its B to the surface's F. Its own record lists a doubt.", "r²SCAN+rVV10": -1.11, "HSE06-D3(BJ)": -1.03, "rev-vdW-DF2": -0.84, "RPBE": 0.15, "ωB97M-V": -1.11}, {"member": "SiCl₄", "note": "No reliable value was found."}, {"member": "TiCl₄", "note": "F* + TiCl₄ → Cl* + TiFCl₃. The gas is bound as an adduct, by its Ti to the surface's F. Its own record lists a doubt.", "r²SCAN+rVV10": -1.65, "HSE06-D3(BJ)": -1.55, "rev-vdW-DF2": -1.26, "RPBE": 0.04, "ωB97M-V": -1.6}], "agreement": {"margin": 0.03, "all methods but RPBE": {"on_each_member's_sign": {"agree": 3, "disagree": 0}, "on_each_pair's_order": {"agree": 3, "disagree": 0}}, "all methods": {"on_each_member's_sign": {"agree": 1, "disagree": 2}, "on_each_pair's_order": {"agree": 3, "disagree": 0}}, "HSE06-D3(BJ) against r²SCAN+rVV10": {"on_each_member's_sign": {"agree": 3, "disagree": 0}, "on_each_pair's_order": {"agree": 3, "disagree": 0}, "mean_difference": 0.08, "mean_absolute_difference_as_percent_of_the_mean_size": 4.8, "mean_absolute_difference_in_changes_between_members_as_percent_of_their_mean_size": 3.6}, "rev-vdW-DF2 against r²SCAN+rVV10": {"on_each_member's_sign": {"agree": 3, "disagree": 0}, "on_each_pair's_order": {"agree": 3, "disagree": 0}, "mean_difference": 0.32, "mean_absolute_difference_as_percent_of_the_mean_size": 19.3, "mean_absolute_difference_in_changes_between_members_as_percent_of_their_mean_size": 10.9}, "ωB97M-V against r²SCAN+rVV10": {"on_each_member's_sign": {"agree": 3, "disagree": 0}, "on_each_pair's_order": {"agree": 3, "disagree": 0}, "mean_difference": 0.0333, "mean_absolute_difference_as_percent_of_the_mean_size": 2.0, "mean_absolute_difference_in_changes_between_members_as_percent_of_their_mean_size": 4.5}, "RPBE against r²SCAN+rVV10": {"on_each_member's_sign": {"agree": 1, "disagree": 2}, "on_each_pair's_order": {"agree": 3, "disagree": 0}, "mean_difference": 1.4, "mean_absolute_difference_as_percent_of_the_mean_size": 84.3, "mean_absolute_difference_in_changes_between_members_as_percent_of_their_mean_size": 40.9}}}, {"quantity": "the reaction energy, in eV", "methods_and_checks": ["A model of a step in thermal atomic layer etching. Materials and reagents are varied systematically, so this pair needn't be a known or workable etch. A star marks what is bound to the surface. Each gas is the one written molecule, though some would condense or form dimers, as those of Al and Ga do strongly. Plane-wave PAW DFT on slabs in the DFT code, with no zero-point terms. A learned potential proposed the structures, r²SCAN+rVV10 converged them, and any other method is a single point on those. This sort missed our check against the temperatures at which chlorosilanes begin to exchange Cl for F on fluoride powders, which tests only an order. Over 14 cases, the path's highest point over the free reagent in r²SCAN+rVV10 put 16 of 22 like pairs (73%) in the measured order, where the mark was 75% and chance gives 50%. No other reagent or sort of surface was tested. Si(CH₃)₄, which doesn't react, lay above SiCl₄ on 5 of the 5 fluorides that have both values, where the mark was 5 of 6. No single step's measured barrier was found. RPBE has no dispersion term, so can put a state that dispersion binds, as it does a large adsorbed molecule, far too high. The methods' agreement is therefore also counted without it. A search with twice the effort and another seed led DFT to a highest saddle or a product over 0.1 eV lower in 8 of 28 repeated cases (by up to 1.19 eV), and to another sort of outcome in 3. On bare oxides alone, it found a lower one in 4 of 7. "], "members": [{"member": "AlCl(CH₃)₂", "note": "F* + AlCl(CH₃)₂ → Cl* + AlF(CH₃)₂. The surface after is in the lowest form that was found with the ligand on that atom, and not the path's own. In that form the metal atom has moved by 3.6 Å, and the value includes that. Its own record lists a doubt.", "r²SCAN+rVV10": 0.25, "rev-vdW-DF2": 0.16, "RPBE": 0.32, "HSE06-D3(BJ)": 0.22, "ωB97M-V": 0.2}, {"member": "BCl₃", "note": "F* + BCl₃ → Cl* + BFCl₂. The surface after is in the lowest form that was found with the ligand on that atom, and not the path's own. In that form the metal atom has moved by 3.6 Å, and the value includes that. Its own record lists a doubt.", "r²SCAN+rVV10": -0.14, "rev-vdW-DF2": -0.15, "RPBE": -0.01, "HSE06-D3(BJ)": -0.17, "ωB97M-V": -0.2}, {"member": "SiCl₄", "note": "F* + SiCl₄ → Cl* + SiFCl₃. The surface after is in the lowest form that was found with the ligand on that atom, and not the path's own. In that form the metal atom has moved by 3.6 Å, and the value includes that. Its own record lists a doubt.", "r²SCAN+rVV10": -0.08, "rev-vdW-DF2": -0.08, "RPBE": 0.07, "HSE06-D3(BJ)": -0.07, "ωB97M-V": -0.11}, {"member": "TiCl₄", "note": "F* + TiCl₄ → Cl* + TiFCl₃. The surface after is in the lowest form that was found with the ligand on that atom, and not the path's own. In that form the metal atom has moved by 3.6 Å, and the value includes that. Its own record lists a doubt.", "r²SCAN+rVV10": 0.25, "rev-vdW-DF2": 0.2, "RPBE": 0.28, "HSE06-D3(BJ)": 0.23, "ωB97M-V": 0.17}], "agreement": {"margin": 0.03, "all methods but RPBE": {"on_each_member's_sign": {"agree": 4, "disagree": 0}, "on_each_pair's_order": {"agree": 5, "disagree": 0, "too_close_to_tell": 1}}, "all methods": {"on_each_member's_sign": {"agree": 2, "disagree": 1, "too_close_to_tell": 1}, "on_each_pair's_order": {"agree": 5, "disagree": 1}}, "rev-vdW-DF2 against r²SCAN+rVV10": {"on_each_member's_sign": {"agree": 4, "disagree": 0}, "on_each_pair's_order": {"agree": 5, "disagree": 0, "too_close_to_tell": 1}, "mean_difference": -0.0375, "mean_absolute_difference_as_percent_of_the_mean_size": 20.8, "mean_absolute_difference_in_changes_between_members_as_percent_of_their_mean_size": 20.7}, "HSE06-D3(BJ) against r²SCAN+rVV10": {"on_each_member's_sign": {"agree": 4, "disagree": 0}, "on_each_pair's_order": {"agree": 5, "disagree": 0, "too_close_to_tell": 1}, "mean_difference": -0.0175, "mean_absolute_difference_as_percent_of_the_mean_size": 12.5, "mean_absolute_difference_in_changes_between_members_as_percent_of_their_mean_size": 8.7}, "ωB97M-V against r²SCAN+rVV10": {"on_each_member's_sign": {"agree": 4, "disagree": 0}, "on_each_pair's_order": {"agree": 5, "disagree": 0, "too_close_to_tell": 1}, "mean_difference": -0.055, "mean_absolute_difference_as_percent_of_the_mean_size": 30.6, "mean_absolute_difference_in_changes_between_members_as_percent_of_their_mean_size": 10.7}, "RPBE against r²SCAN+rVV10": {"on_each_member's_sign": {"agree": 2, "disagree": 1, "too_close_to_tell": 1}, "on_each_pair's_order": {"agree": 5, "disagree": 0, "too_close_to_tell": 1}, "mean_difference": 0.095, "mean_absolute_difference_as_percent_of_the_mean_size": 52.8, "mean_absolute_difference_in_changes_between_members_as_percent_of_their_mean_size": 28.0}}}]}